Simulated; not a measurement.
{"formula": "TaVRhIr", "space_group": "I-4m2", "property": "Mössbauer parameters", "of": {"nucleus": "193Ir"}, "method": {"name": "r²SCAN", "program": "dft", "known_error": "These runs use the DFT code's usual PAW data, as the ground state did."}, "notes": ["The hyperfine field rests on the calculated magnetic order, leaves out its orbital and dipolar parts, which can be as large, and isn't given as a value. It has hardly been tested at this nucleus, and may be several times off.", "Spin–orbit coupling is left out, which can move the gradients at and beside Ta and Ir. In our tests it moved some heavy elements' by next to nothing, and Bi's in Bi₂Se₃ by over half.", "The gradients are those of the magnetic state, whose order, uneven filling of the orbitals or slight distortion can give a site a gradient or an asymmetry that the structure's symmetry forbids.", "The remaining notes are on the crystal's structure and ground state.", "r²SCAN can give a metal moments that are too large, or that the real one lacks, and can choose the wrong order."], "caution": "The crystal's structure or ground state is in some doubt; see the notes after the results.", "values": {"sites": {"Ir": {"isomer_shift_mm_per_s": 1.36, "quadrupole_splitting_mm_per_s": 0.19, "Vzz_1e21_V_per_m2": 1.15, "asymmetry": 0.62, "Vzz_axis": "along c", "contact_hyperfine_field_T": null}}}, "structure": {"cell": {"a": 4, "c": 7.423}, "sites": [["Ta", "2a", 0, 0, 0], ["V", "2b", 0, 0, 0.5], ["Rh", "2c", 0, 0.5, 0.25], ["Ir", "2d", 0, 0.5, 0.75]], "relaxed_in": "r²SCAN", "starting_structure": "a calculated one from the Alexandria database"}, "ground_state": {"method": "r²SCAN", "program": "dft", "energy_above_hull_meV_per_atom": 44, "magnetic_order": "antiferromagnetic"}, "notes_on_the_results": {"notes": ["The parameters are for atoms at rest. Velocities are for the γ ray of 73 keV. The splitting has the sign of eQVzz, for the ground level's tabulated quadrupole moment Q of +751 mb (Stone, IAEA, INDC(NDS)-0833, 2021).", "At Ir, a coarser mesh of k-points changes the quadrupole splitting by 0.01 mm/s.", "At Ir the calculation gives a contact hyperfine field of size 15.2 T.", "By Löwdin's projections in the DFT code, Ir's d orbitals hold 7.93 electrons, and dxy + dx²−y² − (dxz + dyz)/2 − dz² is +0.02, with z along the axis of Vzz. These counts move charge from anions to cations, so they compare only between sites with like neighbours, and to about 0.03 electron. A positive imbalance makes Vzz more positive, but uneven p orbitals, which aren't counted, often outweigh it.", "The isomer shift is against Ir metal, from the density at the nucleus by a straight line that is fitted to the measured shifts of 7 sites. So few sites make the known error itself unsure, and five of them are complex ions, which we calculated in salts of our own choice.", "The remaining notes are on the crystal's structure and ground state.", "In its magnetic order, a distortion strains the crystal by up to 0.4%, which is averaged out in the structure that is given."]}, "run_times": {"this_property": ["r²SCAN single point with electric field gradients (8 atoms, 3,600 k-points, spin-polarised): 3.4 min on 16 vCPUs (Intel Xeon).", "r²SCAN single point with electric field gradients on a coarser k-mesh as a check (8 atoms, 1,728 k-points, spin-polarised): 58 s on 16 vCPUs (Intel Xeon).", "r²SCAN single point (8 atoms, 720 k-points, spin-polarised): 53 s on 16 vCPUs (AMD EPYC).", "Together these used 84 vCPU-minutes."]}}